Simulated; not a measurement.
{"formula": "NaEuFeH6", "space_group": "F-43m", "property": "band gap", "method": {"name": "HSE06, without phonons or spin–orbit coupling", "program": "our DFT code", "known_error": "In our tests on three rock-salt chalcogenides of divalent europium, HSE06's gap was 1 to 1.5 eV narrower than the measured one, and we have no test on its other compounds."}, "notes": ["Whether the gap is direct is judged in the zone of the magnetic cell, which is twice as large as the crystal's primitive cell and folds its bands.", "With divalent europium this gap depends on the code: VASP's is usually about 0.3 eV narrower than our DFT code's.", "HSE06 can open a false gap in a magnetic chalcogenide, pnictide or intermetallic compound of V, Cr, Fe, Co or Ni that is really a metal, or make a real gap far too wide: in one of our tests three times the measured one.", "HSE06 with spin–orbit coupling isn't set up here for magnets.", "The remaining notes are on the crystal's structure and ground state.", "r²SCAN can make the volume of a compound of divalent Eu 5% too small.", "r²SCAN puts europium's filled 4f states too high, so the real gap may be much wider than r²SCAN's.", "r²SCAN can choose the wrong magnetic order, or give one to a crystal that really has none.", "r²SCAN puts the magnetic metals Cr, Fe and Co too low in energy beside many of their compounds, so this crystal's energy above the hull may be too high."], "caution": "The crystal's structure or ground state is in some doubt; see the notes after the results.", "structure": {"cell": {"a": 7.096}, "sites": [["Na", "4a", 0, 0, 0], ["Eu", "4b", 0.5, 0.5, 0.5], ["Fe", "4c", 0.25, 0.25, 0.25], ["H", "24g", 0.0264, 0.25, 0.25]], "relaxed_in": "r²SCAN", "starting_structure": "a calculated one, made by putting other elements into a structure from the Materials Project or the Crystallography Open Database and relaxing it with the learned potential PET-OMat"}, "values": {"band_gap_eV": 1.7, "gap_type": "direct", "least_direct_gap_eV": 1.7, "band_gap_with_spin_orbit_eV": null}, "ground_state": {"method": "r²SCAN", "program": "our DFT code", "energy_above_hull_meV_per_atom": 3, "band_gap_eV": 0.2, "magnetic_order": "antiferromagnetic"}, "notes_on_the_results": {"notes": ["The remaining notes are on the crystal's structure and ground state.", "In its magnetic order, a distortion strains the crystal by up to 0.2% and shifts atoms by up to 0.04 Å, which is averaged out in the structure that is given."]}, "run_times": {"this_property": ["Our DFT code, HSE06 single point with band energies (18 atoms, 32 k-points, bands at 4 k-points, spin-polarised): 32 s on 16 vCPUs (Intel Xeon)."]}}